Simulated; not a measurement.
{"case": "H as an interstitial at the interface of TiN(111) on 4H-SiC(0001)", "method": "The results below are calculated by density functional theory, and not measured. Each follows the name of its functional. The learned potential PET-MAD relaxed 115 starting structures. From its lowest, the roomiest holes and displacements of the best, r²SCAN in our DFT code (PAW, 500 eV, Gaussian smearing of 0.1 eV) relaxed 26 to 0.02 eV/Å on a shifted 4×4 k-mesh, and gave the listed sites' values on 8×8. The slab has a dipole correction. Its two ends are held, at the distance that PET-MAD's relaxation or else the clean cell gave, unless r²SCAN's stress across it was over 0.3 GPa and so reset that. HSE06, also in our DFT code, ran on the whole cell at r²SCAN's structures. Its value is its difference from r²SCAN on 4×4, added to r²SCAN's. Taking that on 3×3 instead moves the energies and shifts that are given by up to 0.02 eV. For 3 of HSE06's sites our DFT code warned that a state with a gap or unpaired electrons might lie lower, which wasn't pursued. Band edges are the bulk crystal's in the same functional, placed in the cell by the potential at its atoms. A site has spin only where a moment is given. Nothing has spin–orbit coupling.", "check_against_measurements": "Too few measurements were found to check this method on compounds: r²SCAN missed 5 measured shifts of the barrier, all but one by hydrogen at an unknown density, by 0.06 eV (root mean square), against 0.14 eV for guessing no change. At contacts on Si and Ge the same method failed its checks of both segregation energies and shifts. No measurement tested a segregation or partition energy at a contact on a compound, which site is lowest, the barriers themselves, or any value in HSE06 or at the lower density.", "numerical_checks": "In 24 cases at contacts, r²SCAN single points in VASP came within 0.08 eV of our DFT code's for one segregation energy each and any shift, and a finer k-mesh moved those by up to 0.04 eV. A longer search found no lower site for that energy but for a form of Se in Si that only a dense sheet can take. A slab thinner by a fifth moved four dopants' energies at one contact by up to 0.07 eV from the semiconductor's interior and 0.13 eV from the metal's.", "limits": "This is one ordered interface at 0 K, with one dopant atom in each cell. It has no steps, dislocations, vacancies, clusters or second phases, which can dominate a real sample, and nothing tests whether so much of the dopant would dissolve.", "interface": "Calculated figures here are r²SCAN's, unless another method is named. TiN (rock salt, space group Fm-3m, with a = 4.23 Å before straining) is laid with its (111) face on 4H-SiC(0001), and its [−1 0 1] direction along the semiconductor's [1 1 −2 0]. The semiconductor has r²SCAN's own lattice, and the contact is strained to fit it, by +2.8% both along that direction and across it. That leaves it under a mean tension of 10.3 GPa, which a relaxed film lacks. That stress lowers a dopant's energy inside the contact by about 0.32 eV for each 5 Å³ that it adds, and does the opposite for one that shrinks the crystal. This orientation was picked because it fits a small cell, and needn't be the one in which a real film grows. The 4H-SiC ends in a plane of 4 Si. The next plane has 4 N, and the one over it 4 Ti. The bonds from the semiconductor to the contact, up to 1.2 times the sum of the covalent radii, are 4 Si–N of 1.74 Å. The slab has 23 Å of the semiconductor under 17 Å of the contact. The contact's far face is held on the strained crystal's sites, and is bare. Hydrogen closes every bond of the semiconductor's far face. A thick or doped crystal would screen the semiconductor's polarisation, but this slab doesn't, so an electron's energy falls by 0.025 eV for each Å of depth. The learned potential PET-MAD searched over where the contact begins and how the two lie, and r²SCAN relaxed 4 of its lowest structures. The lowest of those was taken, with chemical potentials in the middle of their range. Short anneals with that potential then found no lower arrangement of the same atoms. The search may have missed a lower structure, and kept only abrupt ones, so any mixing or further reaction of the two crystals is left out. The structure wasn't compared with a measured one.", "definitions": "The segregation energy is that of the cell with H on the lowest site found at the interface, less that with it on the lowest found in one side's interior, both as an interstitial. It is negative where the dopant prefers the interface, which reaches from about 2.4 Å under the boundary to 3.8 Å over it. The boundary is the height at which 4H-SiC, below, meets TiN. The energies in sites count from that lowest site at the interface. Every cell is neutral and has one dopant, so in an interior too the dopants form a sheet. Its carriers can pass to the other side, 1 to 2 nm away, so that reference isn't a bulk crystal's at a set Fermi level. The shift is the doped cell's barrier for electrons less the clean cell's, from the electrostatic potential at the deep atoms of each side, so that it includes any band bending in the first 1 to 2 nm. The barrier for holes changes by as much the other way. A barrier lies between the Fermi level and a band edge of bulk 4H-SiC, and is negative where the Fermi level is in that band. It wasn't tried in place of C, Si, N or Ti, where it may lie lower.", "warnings": ["In r²SCAN the fit leaves TiN under a mean tension of 10.3 GPa, which can move a misfitting dopant's energy there by tenths of an eV from a relaxed film's.", "There is no value at a lower density, so how far the results are from a lone dopant's is untested.", "Some of these results are doubtful; see the notes after them."], "dopant_density_in_1e14_per_cm2": 3.05, "segregation_energy_eV": {"from the interior of 4H-SiC": {"r2SCAN": -1.99, "HSE06": -2.03}, "from the interior of TiN": {"r2SCAN": -1.12, "HSE06": -1.04}}, "electron_barrier_shift_eV": {"r2SCAN": -0.36, "HSE06": -0.37}, "lowest_site_at_the_interface": {"relaxed_in": "r2SCAN", "place": "the interface", "sort": "as an interstitial", "height_over_the_boundary_A": 0.8, "neighbours": "1 N at 1.04 Å and 2 Ti at 2.07 to 2.10 Å"}, "partition_energy_eV": {"inside TiN less inside 4H-SiC": {"r2SCAN": -0.87, "HSE06": -0.99}}, "barriers_eV": {"r2SCAN": {"clean": {"for electrons": 1.69, "for holes": 0.91}, "doped": {"for electrons": 1.33, "for holes": 1.27}}, "HSE06": {"clean": {"for electrons": 1.76, "for holes": 1.37}, "doped": {"for electrons": 1.39, "for holes": 1.74}}}, "sites": [{"relaxed_in": "r2SCAN", "place": "the interior of 4H-SiC", "sort": "as an interstitial", "height_over_the_boundary_A": -10.3, "neighbours": "3 Si at 1.88 Å", "moment_muB": {"r2SCAN": 0.9}, "counts_as_the_interface": false, "energy_eV": {"r2SCAN": 1.99}, "raises_the_upper_ends_levels_against_the_lowers_by_eV": {"r2SCAN": -0.65}}, {"relaxed_in": "r2SCAN", "place": "the interior of 4H-SiC", "sort": "as an interstitial", "height_over_the_boundary_A": -10.3, "neighbours": "3 Si at 1.88 Å", "moment_muB": {"r2SCAN": 0.9}, "counts_as_the_interface": false, "energy_eV": {"r2SCAN": 1.99, "HSE06": 2.03}, "raises_the_upper_ends_levels_against_the_lowers_by_eV": {"r2SCAN": -0.65}}, {"relaxed_in": "r2SCAN", "place": "the interface", "sort": "as an interstitial", "height_over_the_boundary_A": -1.7, "neighbours": "1 C at 1.10 Å and 1 Si at 1.68 Å", "counts_as_the_interface": true, "energy_eV": {"r2SCAN": 1.33}, "electron_barrier_shift_eV": {"r2SCAN": -1.32}}, {"relaxed_in": "r2SCAN", "place": "the interface", "sort": "as an interstitial", "height_over_the_boundary_A": -0.4, "neighbours": "1 C at 1.13 Å", "counts_as_the_interface": true, "energy_eV": {"r2SCAN": 1.31}, "electron_barrier_shift_eV": {"r2SCAN": -1.37}}, {"relaxed_in": "r2SCAN", "place": "the interface", "sort": "as an interstitial", "height_over_the_boundary_A": 0.8, "neighbours": "1 N at 1.04 Å and 2 Ti at 2.07 to 2.10 Å", "counts_as_the_interface": true, "energy_eV": {"r2SCAN": 0.0, "HSE06": 0.0}, "electron_barrier_shift_eV": {"r2SCAN": -0.36, "HSE06": -0.37}}, {"relaxed_in": "r2SCAN", "place": "the interface", "sort": "as an interstitial", "height_over_the_boundary_A": 3.7, "neighbours": "4 Ti at 1.76 to 1.86 Å", "counts_as_the_interface": true, "energy_eV": {"r2SCAN": 1.13}, "electron_barrier_shift_eV": {"r2SCAN": 0.02}}, {"relaxed_in": "r2SCAN", "place": "the interior of TiN", "sort": "as an interstitial", "height_over_the_boundary_A": 11.4, "neighbours": "1 N at 1.04 Å and 3 Ti at 1.97 Å", "counts_as_the_interface": false, "energy_eV": {"r2SCAN": 1.12, "HSE06": 1.04}}, {"relaxed_in": "r2SCAN", "place": "the interior of TiN", "sort": "as an interstitial", "height_over_the_boundary_A": 11.7, "neighbours": "1 N at 1.04 Å and 3 Ti at 1.96 Å", "counts_as_the_interface": false, "energy_eV": {"r2SCAN": 1.16}}], "change_in_an_electrons_potential_energy": {"about": "In r²SCAN, with the dopant on that lowest site: the median over the other atoms in slices of 4 Å, against the deep atoms of 4H-SiC.", "height_over_the_boundary_A": [-24, -22, -18, -15, -10, -5, -2, 2, 6, 10, 14, 17], "eV": [0.0, 0.0, 0.0, 0.0, 0.0, 0.0, 0.0, 0.3, 0.35, 0.37, 0.36, 0.36]}, "structures": {"about": "Cartesian positions in Å, both relaxed in r²SCAN. The doped one has the lowest site at the interface, and began with the dopant in a hole of the clean one. Atoms count from 1.", "cell": [[6.1552, 0.0, 0.0], [-3.0776, 5.3306, 0.0], [0.0, 0.0, 55.9208]], "boundary_z": 31.73, "held_atoms": [1, 2, 9, 10, 17, 18, 25, 26, 33, 34, 35, 36, 122, 123, 129, 130, 136, 137, 143, 144], "clean": ["C 6.137 0.005 7.600", "Si 1.521 4.447 8.190", "C 1.520 4.447 10.075", "Si -0.019 3.559 10.710", "C -0.019 3.559 12.601", "Si 1.519 4.447 13.229", "C 1.519 4.448 15.113", "Si 6.135 0.005 15.748", "C 4.598 2.671 7.600", "Si 3.059 1.782 8.190", "C 3.059 1.782 10.075", "Si 1.520 0.894 10.710", "C 1.520 0.894 12.601", "Si 3.058 1.782 13.229", "C 3.058 1.782 15.113", "Si 4.596 2.671 15.748", "C 3.059 0.005 7.600", "Si -1.557 4.447 8.190", "C -1.557 4.447 10.075", "Si 3.059 3.559 10.710", "C 3.058 3.559 12.601", "Si -1.558 4.447 13.229", "C -1.559 4.448 15.113", "Si 3.058 0.005 15.748", "C 1.521 2.671 7.600", "Si -0.018 1.782 8.190", "C -0.019 1.782 10.075", "Si 4.598 0.894 10.710", "C 4.597 0.894 12.601", "Si -0.019 1.782 13.229", "C -0.020 1.782 15.113", "Si 1.519 2.671 15.748", "H 6.137 0.005 6.500", "H 4.598 2.671 6.500", "H 3.059 0.005 6.500", "H 1.521 2.671 6.500", "C 6.135 0.006 17.639", "Si 1.518 4.448 18.267", "C 1.518 4.448 20.151", "Si -0.021 3.559 20.786", "C 4.596 2.671 17.639", "Si 3.057 1.782 18.267", "C 3.057 1.782 20.151", "Si 1.518 0.894 20.786", "C 3.057 0.006 17.639", "Si -1.559 4.448 18.267", "C -1.560 4.448 20.151", "Si 3.056 3.559 20.786", "C 1.518 2.671 17.639", "Si -0.021 1.782 18.267", "C -0.021 1.782 20.151", "Si 4.595 0.894 20.786", "C -0.022 3.559 22.677", "Si 1.517 4.448 23.305", "C 1.517 4.448 25.190", "Si 6.133 0.006 25.824", "C 6.132 0.006 27.715", "Si 1.516 4.448 28.343", "C 1.515 4.448 30.231", "Si -0.024 3.560 30.852", "C 4.595 0.894 22.677", "Si -0.022 1.782 23.305", "C -0.022 1.782 25.190", "Si 1.516 2.671 25.824", "C 1.516 2.671 27.715", "Si -0.023 1.782 28.343", "C -0.024 1.783 30.231", "Si 4.592 0.894 30.852", "N 1.515 0.894 32.596", "Ti 4.602 2.665 33.659", "N -0.021 1.781 34.875", "Ti 3.051 3.561 36.077", "N 4.598 2.668 37.286", "N 3.054 3.559 32.596", "Ti 3.063 0.000 33.658", "N 1.518 4.446 34.875", "Ti 1.512 0.896 36.078", "N 3.059 0.002 37.286", "C 3.056 3.559 22.677", "Si -1.561 4.448 23.305", "C -1.561 4.448 25.190", "Si 3.055 0.006 25.824", "C 3.055 0.006 27.715", "Si -1.562 4.448 28.343", "C -1.563 4.448 30.231", "Si 3.054 3.560 30.852", "C 1.517 0.894 22.677", "Si 3.056 1.782 23.305", "C 3.055 1.782 25.190", "Si 4.594 2.671 25.824", "C 4.593 2.671 27.715", "Si 3.055 1.782 28.343", "C 3.054 1.783 30.231", "Si 1.515 0.894 30.852", "N 4.593 0.894 32.596", "Ti 1.524 2.666 33.659", "N 3.057 1.781 34.875", "Ti -0.027 3.561 36.078", "N 1.520 2.668 37.286", "N -0.023 3.559 32.596", "Ti 6.141 0.000 33.659", "N -1.560 4.446 34.875", "Ti 4.589 0.895 36.077", "N 6.136 0.002 37.286", "Ti 3.063 1.777 38.473", "N 4.599 0.890 39.678", "Ti 1.517 2.669 40.882", "Ti 1.524 4.442 38.473", "N 3.060 3.555 39.678", "Ti 3.056 0.003 40.882", "Ti -0.015 1.777 38.473", "N 1.521 0.890 39.678", "Ti 4.595 2.669 40.882", "Ti -1.554 4.442 38.473", "N -0.017 3.555 39.678", "Ti 6.134 0.003 40.882", "N 3.059 1.778 42.073", "Ti -0.010 3.550 43.275", "N 1.521 2.666 44.483", "Ti -1.568 4.449 45.692", "N -0.014 3.552 46.840", "Ti 3.063 5.329 48.221", "N -1.553 4.441 49.421", "N 1.521 4.444 42.073", "Ti 1.529 0.885 43.275", "N 3.060 0.001 44.483", "Ti -0.029 1.784 45.692", "N 1.525 0.887 46.840", "Ti 4.602 2.664 48.221", "N -0.014 1.775 49.421", "N -0.018 1.778 42.073", "Ti 3.068 3.550 43.275", "N 4.599 2.666 44.483", "Ti 1.510 4.449 45.692", "N 3.064 3.552 46.840", "Ti -0.015 5.329 48.221", "N 1.524 4.441 49.421", "N -1.557 4.444 42.073", "Ti 4.607 0.885 43.275", "N 6.138 0.001 44.483", "Ti 3.049 1.784 45.692", "N 4.603 0.887 46.840", "Ti 1.524 2.664 48.221", "N 3.063 1.775 49.421"], "doped": ["C 6.137 0.005 7.530", "Si 1.521 4.447 8.120", "C 1.518 4.447 10.005", "Si -0.021 3.558 10.641", "C -0.024 3.557 12.532", "Si 1.514 4.446 13.160", "C 1.511 4.445 15.045", "Si 6.127 0.002 15.679", "C 4.598 2.671 7.530", "Si 3.059 1.782 8.120", "C 3.057 1.781 10.005", "Si 1.517 0.893 10.641", "C 1.515 0.892 12.532", "Si 3.053 1.780 13.160", "C 3.050 1.779 15.045", "Si 4.588 2.668 15.679", "C 3.059 0.005 7.530", "Si -1.557 4.447 8.120", "C -1.560 4.447 10.005", "Si 3.056 3.558 10.641", "C 3.053 3.557 12.532", "Si -1.564 4.446 13.160", "C -1.566 4.445 15.045", "Si 3.049 0.002 15.679", "C 1.521 2.671 7.530", "Si -0.018 1.782 8.120", "C -0.021 1.781 10.005", "Si 4.595 0.893 10.641", "C 4.592 0.892 12.532", "Si -0.025 1.780 13.160", "C -0.028 1.779 15.045", "Si 1.511 2.668 15.679", "H 6.137 0.005 6.430", "H 4.598 2.671 6.430", "H 3.059 0.005 6.430", "H 1.521 2.671 6.430", "C 6.124 0.001 17.571", "Si 1.508 4.443 18.198", "C 1.505 4.442 20.084", "Si -0.034 3.553 20.718", "C 4.586 2.666 17.571", "Si 3.046 1.778 18.198", "C 3.044 1.777 20.084", "Si 1.505 0.888 20.718", "C 3.047 0.001 17.571", "Si -1.570 4.443 18.198", "C -1.572 4.442 20.084", "Si 3.044 3.553 20.718", "C 1.508 2.666 17.571", "Si -0.031 1.778 18.198", "C -0.034 1.777 20.084", "Si 4.582 0.888 20.718", "C -0.037 3.552 22.610", "Si 1.502 4.440 23.237", "C 1.500 4.439 25.123", "Si 6.116 -0.003 25.759", "C 6.113 -0.004 27.652", "Si 1.491 4.441 28.273", "C 1.483 4.442 30.161", "Si -0.041 3.545 30.809", "C 4.580 0.887 22.610", "Si -0.037 1.775 23.238", "C -0.039 1.774 25.123", "Si 1.499 2.662 25.759", "C 1.496 2.661 27.651", "Si -0.043 1.772 28.287", "C -0.044 1.772 30.177", "Si 4.577 0.887 30.815", "N 1.519 0.896 32.553", "Ti 4.667 2.584 33.713", "N 0.009 1.796 34.871", "Ti 3.071 3.572 36.059", "N 4.607 2.678 37.277", "N 3.123 3.603 32.474", "Ti 3.061 -0.001 33.647", "N 1.526 4.451 34.857", "Ti 1.518 0.917 36.046", "N 3.069 0.008 37.274", "C 3.041 3.552 22.609", "Si -1.576 4.440 23.237", "C -1.579 4.439 25.123", "Si 3.037 -0.003 25.753", "C 3.034 -0.004 27.642", "Si -1.578 4.440 28.277", "C -1.583 4.438 30.165", "Si 3.015 3.540 30.716", "C 1.502 0.887 22.610", "Si 3.041 1.776 23.237", "C 3.038 1.775 25.123", "Si 4.577 2.662 25.759", "C 4.575 2.661 27.652", "Si 3.035 1.767 28.274", "C 3.031 1.761 30.162", "Si 1.493 0.888 30.810", "N 4.591 0.893 32.555", "Ti 1.511 2.659 33.665", "N 3.066 1.785 34.857", "Ti -0.002 3.550 36.045", "N 1.540 2.677 37.277", "N -0.021 3.562 32.551", "Ti 6.101 0.100 33.710", "N -1.552 4.450 34.859", "Ti 4.605 0.900 36.057", "N 6.152 0.005 37.276", "Ti 3.069 1.791 38.472", "N 4.607 0.895 39.667", "Ti 1.529 2.670 40.869", "Ti 1.538 4.445 38.473", "N 3.072 3.562 39.671", "Ti 3.069 0.008 40.879", "Ti -0.005 1.783 38.458", "N 1.533 0.895 39.667", "Ti 4.608 2.672 40.871", "Ti -1.546 4.453 38.478", "N -0.008 3.562 39.668", "Ti 6.148 0.009 40.873", "N 3.067 1.785 42.068", "Ti -0.009 3.552 43.273", "N 1.527 2.671 44.480", "Ti -1.563 4.454 45.690", "N -0.011 3.557 46.838", "Ti 3.063 5.329 48.221", "N -1.553 4.441 49.421", "N 1.528 4.448 42.068", "Ti 1.531 0.892 43.269", "N 3.065 0.005 44.479", "Ti -0.023 1.786 45.685", "N 1.527 0.890 46.838", "Ti 4.602 2.664 48.221", "N -0.014 1.775 49.421", "N -0.011 1.784 42.068", "Ti 3.072 3.556 43.272", "N 4.604 2.671 44.479", "Ti 1.513 4.454 45.693", "N 3.065 3.556 46.838", "Ti -0.015 5.329 48.221", "N 1.524 4.441 49.421", "N -1.550 4.448 42.069", "Ti 4.612 0.895 43.272", "N 6.143 0.004 44.480", "Ti 3.054 1.787 45.688", "N 4.604 0.888 46.838", "Ti 1.524 2.664 48.221", "N 3.063 1.775 49.421", "H -2.122 4.098 32.447"]}, "notes_on_the_results": {"warnings": ["The clean cell has a built-in field, so its band edges are followed to the boundary, and in r²SCAN its barriers change by 0.02 eV for each Å by which that is placed differently."]}, "run_times": ["r²SCAN relaxation in our DFT code, 34 runs (144 to 145 atoms): 144 to 2,108 s each on 16 vCPUs (AMD EPYC).", "search of the dopant's sites with the learned potential PET-MAD (144 atoms): 231 s on 16 vCPUs (Intel Xeon).", "r²SCAN single point in our DFT code, 17 runs (144 to 145 atoms): 61 to 569 s each on 16 vCPUs (AMD EPYC).", "r²SCAN single point in our DFT code, 2 runs (145 atoms): 427 to 492 s each on 32 vCPUs (AMD EPYC).", "HSE06 single point in our DFT code, 5 runs (144 to 145 atoms): 328 to 522 s each on 32 vCPUs (AMD EPYC).", "HSE06 single point in our DFT code, 3 runs (144 to 145 atoms): 361 to 486 s each on 16 vCPUs (AMD EPYC).", "HSE06 single point in our DFT code (145 atoms): 642 s on 60 vCPUs (Intel Xeon).", "r²SCAN band edges of a bulk crystal in our DFT code, 2 runs (8 atoms): 7 s each on 16 vCPUs (AMD EPYC).", "HSE06 band edges of a bulk crystal in our DFT code (8 atoms): 13 s on 16 vCPUs (AMD EPYC)."]}